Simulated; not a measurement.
{"what": "Decomposition of Al(acac)Cl2 in the gas", "formula": "AlC5H7O2Cl2", "abbreviations": {"acac": "acetylacetonate, C5H7O2"}, "about": "The first step by which one uncharged molecule falls into two, in the gas, which competes with atomic layer deposition. Routes of several steps, chains of radicals, reactions between molecules and those on surfaces weren't searched, and any of them can be far faster. The molecule is a precursor, a co-reactant or a possible by-product of a cycle that deposits a conductor, and may never have been made. Formulas show which atoms are joined, and no multiple bonds.", "method": {"program": "The DFT code, in Gaussian basis sets, with all electrons and scalar relativity (X2C), but for the values that are marked as in plane waves.", "search": "The learned potential OrbMol-v2 searched each species' shapes, conformers and spins. It also ranked the breaking of every bond outside a ring, and the usual eliminations, in which an atom or group moves through a ring of up to six to another that then leaves. It sought the saddles of up to six with low products. DFT followed the loss of each ligand from a metal, and what the potential found likeliest of the rest. Retro-ene steps, those that break two bonds of a ring, and most within one alkyl group weren't searched.", "structures": "The lowest few forms of each low spin, and the saddles, were relaxed in PBE0-D3(BJ), which also gave the harmonic vibrations. That used x2c-TZVPPall on C and H, and the energies' basis on other atoms.", "energies": "Single points on those structures, each with a search for lower electronic states, in x2c-TZVPPall (quadruple zeta from K on) with added diffuse functions, and with no counterpoise correction. Open shells are unrestricted, and so is a singlet where that lowers it. Each species has the spin that is lowest in ωB97M-V, which is the main method, and a saddle has the molecule's. ωB97M(2) is a double hybrid, which can fail badly for a partly filled d shell.", "CCSD(T)": "On restricted Hartree–Fock orbitals, in x2c-TZVPPall, plus MP2's change on going to x2c-QZVPPall with added diffuse functions. Hf to Hg instead have cc-pwCVTZ-PP and cc-pwCVQZ-PP, with core potentials. The valence is correlated, with any shells just under it. It isn't extrapolated to a complete basis.", "plane_waves": "Four functionals that are used on metals' surfaces are shown for comparison, and enter no rate. They are PAW single points on the same structures and spins, with 10 Å or more between periodic images, and cutoffs centred on 510 or 570 eV. RPBE has no dispersion, and optB88-vdW is close kin to rev-vdW-DF2, so their agreement shows little.", "thermal_terms": "An ideal gas of rigid rotors with unscaled harmonic vibrations, in one conformer. The entropy of modes under about 100 cm⁻¹ is damped by Grimme's formula. All the methods share these terms, and the spin–orbit shift.", "charges_and_bond_orders": "Intrinsic charges come from the DFT code's own form of intrinsic atomic orbitals, and bond orders are Wiberg–Mayer indices in similar orbitals.", "rates": "A channel with a saddle has transition-state theory's rate, with no tunnelling. One without is a rough ceiling, as no path was calculated: the equilibrium constant, times the rate at which its products would rejoin at every collision of hard spheres 5 Å across. That ceiling and kT/h cap every channel. A barrier to rejoining, a change of spin or the need to line up can make the real rate lower by powers of ten. Each is then slowed to 100 Pa of N2 by Lindemann and Hinshelwood's formula, with strong collisions and harmonic states. They're forward rates alone, and an error of 10 kJ/mol changes one 8-fold at 300 °C. The shared entropies' error can be tenfold too, and isn't in the spread."}, "check_against_measurements": "A check on 9 measured activation energies (of β-hydride elimination from alkyls of B, Al and Ga, and of the decay of SiH4, Si2H6 and GeH4) missed its marks, as only 5 gave a saddle in PBE0. With ωB97M-V added for such saddles, 9 of the same cases give one, and ωB97M-V is off by a mean of 10 kJ/mol (6.3%), and most on Si2H6, whose saddle lies under its products. Its changes between like molecules are 83% off, and too few are clear for a verdict. On 36 measured main-group bond enthalpies (nearly all to H, halogens or alkyls, and none of them to Ga or In), ωB97M-V is off by a mean of 10 kJ/mol (3.1%), and passes the marks that were set beforehand. Those had too few cases like this molecule's fastest channel to check it. Against 5 measured rates of silanes' and aluminium alkyls' eliminations at high pressure, the rates were off by a mean factor of 18.1 in ωB97M-V, 19.8 in PBE0-D3(BJ) and 86.0 in r²SCAN-D4. As free-energy barriers, in ωB97M-V, 8 differences between them of over 0.2 eV (0.68 on average) were 29% off, and 100% had the right sign. So ωB97M-V missed our pass mark (tenfold, with differences under 50% off and 85% right in sign). No transition metal's rate was checked, nor the slowing at low pressure.", "searched": {"starts_of_the_molecule": 28, "channels_ranked_by_the_learned_potential": 10, "saddles_sought": 2, "saddles_that_it_found": 1}, "doubts": ["Some of these results are doubtful; see the notes after them."], "channels": [{"reaction": "Al(acac)Cl2 → Al(CH3)Cl2 + CH3C(O)CHCO", "how": "C moves from C to Al, in a form in which a ligand has partly or wholly let go of the metal", "products_less_the_molecule": {"enthalpy_at_298_K_kJ_per_mol": {"ωB97M-V": 359.1, "PBE0-D3(BJ)": 363.1, "r²SCAN-D4": 360.8, "ωB97M(2)": 356.0, "CCSD(T)": 361.6}, "agreement": "They agree on its sign, and span 7 kJ/mol, or 2% of ωB97M-V's.", "the_same_in_plane_waves": {"rev-vdW-DF2": 339.6, "r²SCAN+rVV10": 368.0, "optB88-vdW": 342.8, "RPBE": 280.5}, "PBE0-D3(BJ)_entropy_at_298_K_and_1_bar_J_per_mol_K": 226}, "saddle": {"notes": "It's the lowest of 16 tries with the learned potential, refined in PBE0-D3(BJ). Only the potential's own saddle, which lies close by, was followed downhill to both sides. At the saddle these bonds of the molecule are already open: Al–O (3.52 Å). So it may join an isomer of the molecule to a complex of the products. The opening's own barrier wasn't calculated, which makes the rate a ceiling for this route, and another molecule's saddle may be of another kind. In ωB97M-V's enthalpy it lies below the separate products.", "over_the_molecule": {"enthalpy_at_298_K_kJ_per_mol": {"ωB97M-V": 285.2, "PBE0-D3(BJ)": 279.9, "r²SCAN-D4": 267.3, "ωB97M(2)": 285.3, "CCSD(T)": 289.5}, "agreement": "They agree on its sign, and span 22 kJ/mol, or 8% of ωB97M-V's.", "the_same_in_plane_waves": {"rev-vdW-DF2": 258.0, "r²SCAN+rVV10": 269.4, "optB88-vdW": 258.5, "RPBE": 253.5}, "PBE0-D3(BJ)_entropy_at_298_K_and_1_bar_J_per_mol_K": 8}, "in_PBE0-D3(BJ)": {"imaginary_wavenumber_cm⁻¹": 300, "breaking": [{"bond": "C–C", "length_Å": 2.183, "PBE0_order": 0.31}, {"bond": "Al–O", "length_Å": 1.804, "PBE0_order": 0.48}], "forming": [{"bond": "Al–C", "length_Å": 2.04, "PBE0_order": 0.51}], "atoms_Å": "Al 0.000 0.000 0.000; C 1.561 -3.238 1.879; H 1.737 -3.820 0.972; H 1.169 -3.885 2.660; H 2.525 -2.828 2.188; C 0.645 -2.112 1.558; O 1.069 -1.282 0.685; C -0.594 -2.035 2.173; H -0.936 -2.852 2.796; C -1.536 -1.031 2.036; C -0.618 0.922 1.712; H -0.579 0.745 2.784; H 0.276 1.547 1.537; H -1.516 1.497 1.485; O -2.632 -0.720 2.226; Cl 1.184 1.356 -1.096; Cl -1.545 -0.928 -1.114"}}, "ceiling_on_the_forward_rate_at_300_°C": {"log10_per_s_in_100_Pa_of_N2": {"ωB97M-V": -12.3, "PBE0-D3(BJ)": -11.8, "r²SCAN-D4": -11.3, "ωB97M(2)": -12.3, "CCSD(T)": -12.7}, "in_ωB97M-V": {"at_high_pressure": {"log10_per_s": -12.3, "Arrhenius_energy_kJ_per_mol": 293, "log10_of_the_prefactor_per_s": 14.4}, "log10_of_the_share_of_10_Pa_of_this_reactant_that_this_step_alone_would_split_at_equilibrium": -8.4}}}, {"reaction": "Al(acac)Cl2 → Al(CH3C(O)CHC(CH2)O)Cl2 + H", "how": "a covalent bond breaks", "products_less_the_molecule": {"enthalpy_at_298_K_kJ_per_mol": {"ωB97M-V": 392.8, "PBE0-D3(BJ)": 377.4, "r²SCAN-D4": 370.0, "ωB97M(2)": 397.0, "CCSD(T)": 394.2}, "agreement": "They agree on its sign, and span 27 kJ/mol, or 7% of ωB97M-V's.", "the_same_in_plane_waves": {"rev-vdW-DF2": 380.7, "r²SCAN+rVV10": 369.7, "optB88-vdW": 376.3, "RPBE": 360.0}, "PBE0-D3(BJ)_entropy_at_298_K_and_1_bar_J_per_mol_K": 117}, "ceiling_on_the_forward_rate_at_300_°C": {"log10_per_s_in_100_Pa_of_N2": {"ωB97M-V": -18.9, "PBE0-D3(BJ)": -17.5, "r²SCAN-D4": -16.8, "ωB97M(2)": -19.3, "CCSD(T)": -19.0}, "in_ωB97M-V": {"at_high_pressure": {"log10_per_s": -18.9, "Arrhenius_energy_kJ_per_mol": 396, "log10_of_the_prefactor_per_s": 17.2}, "log10_of_the_share_of_10_Pa_of_this_reactant_that_this_step_alone_would_split_at_equilibrium": -12.7}}}, {"reaction": "Al(acac)Cl2 → Al(acac)Cl + Cl", "how": "a ligand leaves the metal", "products_less_the_molecule": {"enthalpy_at_298_K_kJ_per_mol": {"ωB97M-V": 523.0, "PBE0-D3(BJ)": 513.2, "r²SCAN-D4": 516.4, "ωB97M(2)": 522.4, "CCSD(T)": 508.9}, "agreement": "They agree on its sign, and span 14 kJ/mol, or 3% of ωB97M-V's.", "the_same_in_plane_waves": {"rev-vdW-DF2": 509.6, "r²SCAN+rVV10": 517.7, "optB88-vdW": 507.2, "RPBE": 486.5}, "spin–orbit_shift_within_those_kJ_per_mol (only degenerate radicals' and atoms' first-order lowering)": -3.7, "PBE0-D3(BJ)_entropy_at_298_K_and_1_bar_J_per_mol_K": 134}, "ceiling_on_the_forward_rate_at_300_°C": {"log10_per_s_in_100_Pa_of_N2": {"ωB97M-V": -30.6, "PBE0-D3(BJ)": -29.7, "r²SCAN-D4": -30.0, "ωB97M(2)": -30.6, "CCSD(T)": -29.3}, "in_ωB97M-V": {"at_high_pressure": {"log10_per_s": -30.6, "Arrhenius_energy_kJ_per_mol": 525, "log10_of_the_prefactor_per_s": 17.2}, "log10_of_the_share_of_10_Pa_of_this_reactant_that_this_step_alone_would_split_at_equilibrium": -18.2}}}, {"reaction": "Al(acac)Cl2 → AlCl2 + acac", "how": "a ligand leaves the metal", "products_less_the_molecule": {"enthalpy_at_298_K_kJ_per_mol": {"ωB97M-V": 590.9, "PBE0-D3(BJ)": 569.3, "r²SCAN-D4": 572.5, "ωB97M(2)": 586.0, "CCSD(T)": 586.2}, "agreement": "They agree on its sign, and span 22 kJ/mol, or 4% of ωB97M-V's.", "the_same_in_plane_waves": {"rev-vdW-DF2": 555.1, "r²SCAN+rVV10": 577.4, "optB88-vdW": 557.9, "RPBE": 500.6}, "PBE0-D3(BJ)_entropy_at_298_K_and_1_bar_J_per_mol_K": 216}, "ceiling_on_the_forward_rate_at_300_°C": {"log10_per_s_in_100_Pa_of_N2": {"ωB97M-V": -32.7, "PBE0-D3(BJ)": -30.7, "r²SCAN-D4": -31.0, "ωB97M(2)": -32.3, "CCSD(T)": -32.3}, "in_ωB97M-V": {"at_high_pressure": {"log10_per_s": -32.7, "Arrhenius_energy_kJ_per_mol": 590, "log10_of_the_prefactor_per_s": 21.0}, "log10_of_the_share_of_10_Pa_of_this_reactant_that_this_step_alone_would_split_at_equilibrium": -19.2}}}, {"reaction": "Al(acac)Cl2 → Al(CH3C(O)CHC(CH2)O)Cl + HCl", "how": "an elimination", "products_less_the_molecule": {"enthalpy_at_298_K_kJ_per_mol": {"ωB97M-V": 296.2, "PBE0-D3(BJ)": 302.5, "r²SCAN-D4": 307.2, "ωB97M(2)": 293.6, "CCSD(T)": 281.2}, "agreement": "They agree on its sign, and span 26 kJ/mol, or 9% of ωB97M-V's.", "the_same_in_plane_waves": {"rev-vdW-DF2": 284.1, "r²SCAN+rVV10": 309.8, "optB88-vdW": 288.0, "RPBE": 269.9}, "PBE0-D3(BJ)_entropy_at_298_K_and_1_bar_J_per_mol_K": 140}, "saddle": "In 48 tries the learned potential found no saddle that joins these, which doesn't show that there is none. It has no rate."}], "these_channels_together": {"conditions": "10 Pa of the vapour in 100 Pa of N2. In ωB97M-V at 300 °C the fastest is Al(acac)Cl2 → Al(CH3)Cl2 + CH3C(O)CHCO, which has only a ceiling. It's for single molecules, with no oligomer counted.", "fastest_of_them_at_300_°C": "the same in every method", "log10_of_the_ceiling_on_the_forward_rate_per_s": {"100 °C": {"ωB97M-V": -28.6, "PBE0-D3(BJ)": -29.2, "r²SCAN-D4": -28.9, "ωB97M(2)": -28.2, "CCSD(T)": -29.0}, "200 °C": {"ωB97M-V": -18.0, "PBE0-D3(BJ)": -18.5, "r²SCAN-D4": -18.2, "ωB97M(2)": -18.0, "CCSD(T)": -18.4}, "300 °C": {"ωB97M-V": -12.3, "PBE0-D3(BJ)": -11.8, "r²SCAN-D4": -11.3, "ωB97M(2)": -12.3, "CCSD(T)": -12.7}, "400 °C": {"ωB97M-V": -8.3, "PBE0-D3(BJ)": -7.9, "r²SCAN-D4": -6.9, "ωB97M(2)": -8.3, "CCSD(T)": -8.7}}, "spread_across_methods_in_powers_of_ten": {"100 °C": 1.0, "200 °C": 0.5, "300 °C": 1.4, "400 °C": 1.7}, "°C_at_which_the_ceiling_on_the_forward_rate_reaches_0.01_per_s": {"ωB97M-V": 660, "PBE0-D3(BJ)": 640, "r²SCAN-D4": 600, "ωB97M(2)": 660, "CCSD(T)": 670}, "°C_at_which_Al(acac)Cl2 → Al(CH3)Cl2 + CH3C(O)CHCO_alone_would_split_1%_of_10_Pa_of_its_reactant_at_equilibrium": {"ωB97M-V": 670, "PBE0-D3(BJ)": 680, "r²SCAN-D4": 670, "ωB97M(2)": 660, "CCSD(T)": 675}}, "species": [{"species": "Al(acac)Cl2", "spin_in_ωB97M-V": "singlet", "in_PBE0-D3(BJ)": {"ligands": [{"ligand": "acac", "count": 1, "distances_Å": {"Al–O": [1.798, 1.798]}, "summed_bond_order": 0.98, "intrinsic_charge_e": -0.35}, {"ligand": "Cl", "count": 2, "distances_Å": {"Al–Cl": [2.1]}, "summed_bond_order": 0.88, "intrinsic_charge_e": -0.41}], "centre's_charge_e": {"intrinsic": 1.17, "Bader": 2.5}, "dipole_moment_D": 7.27, "highest_filled_level_eV": -7.92, "orbital_gap_eV": 5.43, "zero_point_energy_kJ_per_mol": 308.6, "entropy_at_298_K_J_per_mol_K": 447, "atoms_Å": "Al 0.000 0.000 0.000; C 1.319 -2.790 2.676; H 0.921 -3.664 2.157; H 1.207 -2.917 3.750; H 2.379 -2.725 2.420; C 0.627 -1.573 2.173; O 0.721 -1.371 0.914; C -0.067 -0.733 3.042; H -0.091 -0.986 4.091; C -0.732 0.418 2.623; C -1.457 1.279 3.596; H -1.395 0.900 4.613; H -1.044 2.288 3.552; H -2.504 1.350 3.292; O -0.769 0.813 1.408; Cl 1.515 1.216 -0.797; Cl -1.472 -0.708 -1.320"}}, {"species": "Al(acac)Cl", "spin_in_ωB97M-V": "doublet", "in_PBE0-D3(BJ)": {"ligands": [{"ligand": "acac", "count": 1, "distances_Å": {"Al–O": [1.694, 1.694]}, "summed_bond_order": 1.44, "intrinsic_charge_e": -1.06}, {"ligand": "Cl", "count": 1, "distances_Å": {"Al–Cl": [2.061]}, "summed_bond_order": 1.01, "intrinsic_charge_e": -0.34}], "centre's_charge_e": {"intrinsic": 1.4, "Bader": 2.48}, "atoms_Å": "Al 0.000 0.000 0.000; C -1.541 1.678 3.253; H -2.110 1.262 4.084; H -0.640 2.157 3.651; H -2.137 2.469 2.785; C -1.190 0.628 2.269; O -0.467 1.100 1.201; C -1.544 -0.707 2.386; H -2.115 -0.969 3.269; C -1.261 -1.751 1.518; C -1.685 -3.154 1.727; H -0.818 -3.822 1.767; H -2.248 -3.260 2.653; H -2.310 -3.501 0.897; O -0.546 -1.563 0.360; Cl 1.087 0.499 -1.678"}}, {"species": "Cl", "spin_in_ωB97M-V": "doublet"}, {"species": "AlCl2", "spin_in_ωB97M-V": "doublet", "in_PBE0-D3(BJ)": {"ligands": [{"ligand": "Cl", "count": 2, "distances_Å": {"Al–Cl": [2.101]}, "summed_bond_order": 1.0, "intrinsic_charge_e": -0.36}], "centre's_charge_e": {"intrinsic": 0.72, "Bader": 1.63}, "atoms_Å": "Al 0.000 0.000 0.000; Cl 0.982 0.994 1.569; Cl 0.280 -2.070 -0.223"}}, {"species": "acac", "spin_in_ωB97M-V": "doublet", "in_PBE0-D3(BJ)": {"bond_lengths_Å": {"C–H": [1.08, 1.09], "C–C": [1.46, 1.5], "C–O": [1.22]}, "atoms_Å": "C 0.000 0.000 0.000; H -0.935 0.480 0.280; H 0.037 -1.022 0.381; H 0.848 0.515 0.453; C 0.118 0.008 -1.492; O -0.749 0.499 -2.202; C 1.276 -0.571 -2.166; H 1.235 -0.497 -3.248; C 2.431 -1.211 -1.556; C 3.485 -1.723 -2.500; H 3.055 -2.457 -3.186; H 4.295 -2.178 -1.937; H 3.875 -0.906 -3.112; O 2.542 -1.328 -0.346"}}, {"species": "Al(CH3C(O)CHC(CH2)O)Cl2", "spin_in_ωB97M-V": "doublet", "in_PBE0-D3(BJ)": {"ligands": [{"ligand": "CH3C(O)CHC(CH2)O", "count": 1, "distances_Å": {"Al–O": [1.783, 1.809]}, "summed_bond_order": 0.98, "intrinsic_charge_e": -0.35}, {"ligand": "Cl", "count": 2, "distances_Å": {"Al–Cl": [2.101]}, "summed_bond_order": 0.88, "intrinsic_charge_e": -0.41}], "centre's_charge_e": {"intrinsic": 1.17, "Bader": 2.5}, "atoms_Å": "Al 0.000 0.000 0.000; C 3.479 -2.019 0.274; H 3.094 -2.985 0.570; H 4.543 -1.879 0.149; C 2.583 -0.952 0.052; O 1.320 -1.180 0.217; C 3.099 0.299 -0.333; H 4.168 0.396 -0.447; C 2.302 1.421 -0.576; C 2.908 2.717 -0.983; H 3.992 2.665 -1.054; H 2.490 3.018 -1.946; H 2.623 3.484 -0.260; O 1.030 1.411 -0.470; Cl -1.226 -0.531 -1.621; Cl -0.948 0.413 1.829"}}, {"species": "H", "spin_in_ωB97M-V": "doublet"}, {"species": "Al(CH3)Cl2", "spin_in_ωB97M-V": "singlet", "in_PBE0-D3(BJ)": {"ligands": [{"ligand": "CH3", "count": 1, "distances_Å": {"Al–C": [1.927]}, "summed_bond_order": 0.84, "intrinsic_charge_e": -0.35}, {"ligand": "Cl", "count": 2, "distances_Å": {"Al–Cl": [2.09]}, "summed_bond_order": 0.95, "intrinsic_charge_e": -0.37}], "centre's_charge_e": {"intrinsic": 1.09, "Bader": 2.35}, "atoms_Å": "Al 0.000 0.000 0.000; C -1.250 -0.469 1.389; H -1.910 -1.269 1.043; H -1.883 0.382 1.645; H -0.740 -0.816 2.289; Cl -0.608 1.071 -1.688; Cl 2.016 -0.542 0.087"}}, {"species": "CH3C(O)CHCO", "spin_in_ωB97M-V": "singlet", "in_PBE0-D3(BJ)": {"bond_lengths_Å": {"C–H": [1.08, 1.09], "C–C": [1.32, 1.47, 1.51], "C–O": [1.15, 1.21]}, "atoms_Å": "C 0.000 0.000 0.000; H -0.542 -0.841 -0.424; H 0.526 0.530 -0.798; H 0.750 -0.366 0.705; C -0.971 0.925 0.684; O -2.165 0.742 0.661; C -0.413 2.088 1.390; H -1.083 2.780 1.883; C 0.881 2.327 1.450; O 2.015 2.519 1.491"}}, {"species": "Al(CH3C(O)CHC(CH2)O)Cl", "spin_in_ωB97M-V": "singlet", "in_PBE0-D3(BJ)": {"ligands": [{"ligand": "CH3C(O)CHC(CH2)O", "count": 1, "distances_Å": {"Al–O": [1.685, 1.7]}, "summed_bond_order": 1.43, "intrinsic_charge_e": -1.07}, {"ligand": "Cl", "count": 1, "distances_Å": {"Al–Cl": [2.058]}, "summed_bond_order": 1.02, "intrinsic_charge_e": -0.34}], "centre's_charge_e": {"intrinsic": 1.4, "Bader": 2.48}, "atoms_Å": "Al 0.000 0.000 0.000; C -2.578 -2.896 -0.395; H -2.813 -2.839 -1.448; H -3.058 -3.651 0.210; C -1.705 -2.048 0.155; O -1.108 -1.099 -0.634; C -1.353 -2.084 1.570; H -1.851 -2.851 2.148; C -0.495 -1.290 2.235; C -0.214 -1.421 3.688; H -0.457 -0.487 4.201; H -0.786 -2.232 4.134; H 0.852 -1.605 3.847; O 0.217 -0.275 1.664; Cl 0.967 1.474 -1.063"}}, {"species": "HCl", "spin_in_ωB97M-V": "singlet", "in_PBE0-D3(BJ)": {"bond_lengths_Å": {"Cl–H": [1.28]}, "atoms_Å": "Cl 0.000 0.000 0.000; H -1.251 0.157 -0.211"}}], "relaxed_again_in_plane_waves": {"method": "From the same search, relaxed in rev-vdW-DF2 with the spin held, and with vibrations by finite differences. Its entropy is harmonic, at 1 bar, with softer modes raised to 50 cm⁻¹.", "species": [{"species": "Al(acac)Cl2", "in_rev-vdW-DF2": {"spin": "singlet", "entropy_at_298_K_J_per_mol_K": 462, "wavenumbers_cm⁻¹_(imaginary_as_negative)": "31 61 87 98 118 140 156 181 230 263 285 374 413 431 545 556 565 629 649 701 787 939 944 1005 1010 1019 1026 1182 1287 1347 1350 1384 1417 1418 1431 1440 1535 1551 2957 2957 3012 3013 3064 3064 3128"}}]}, "notes_on_the_results": {"doubts": ["The total lacks Al(acac)Cl2 → Al(CH3C(O)CHC(CH2)O)Cl + HCl, which has no rate but may be faster."]}, "run_times": ["search over shapes, conformers and spins, with the learned potential OrbMol-v2, 9 runs (2 to 17 atoms): 6 to 100 s each on 4 vCPUs (AMD EPYC, Intel Xeon).", "rev-vdW-DF2 relaxations and vibrations in plane waves, in the DFT code (17 atoms): 1,246 s on 8 vCPUs (AMD EPYC).", "single points in four functionals in plane waves, in the DFT code, 13 runs (1 to 17 atoms): 42 to 360 s each on 8 vCPUs (AMD EPYC).", "PBE0-D3(BJ) relaxations and vibrations, in the DFT code, 4 runs (15 to 17 atoms): 141 to 330 s each on 8 vCPUs (AMD EPYC).", "single points in four functionals, with PBE0's charges and bond orders, in the DFT code, 5 runs (15 to 17 atoms): 75 to 112 s each on 8 vCPUs (AMD EPYC).", "survey of the ways to fall apart, with the learned potential OrbMol-v2 (17 atoms): 65 s on 4 vCPUs (Intel Xeon).", "CCSD(T) in a triple-zeta basis, and MP2 in a quadruple-zeta one, in the DFT code, 4 runs (14 to 17 atoms): 215 to 459 s each on 16 vCPUs (AMD EPYC).", "CCSD(T) in a triple-zeta basis, and MP2 in a quadruple-zeta one, in the DFT code, in which at least one calculation stopped for want of memory, 2 runs (16 atoms): 180 to 224 s each on 16 vCPUs (AMD EPYC, Intel Xeon).", "CCSD(T) in a triple-zeta basis, and MP2 in a quadruple-zeta one, in the DFT code, 2 runs (16 atoms): 790 to 1,362 s each on 32 vCPUs (AMD EPYC).", "PBE0-D3(BJ) relaxations and vibrations, in the DFT code, 7 runs (1 to 14 atoms): 3 to 67 s each on 4 vCPUs (AMD EPYC).", "single points in four functionals, with PBE0's charges and bond orders, in the DFT code, 7 runs (1 to 14 atoms): 4 to 64 s each on 4 vCPUs (AMD EPYC).", "CCSD(T) in a triple-zeta basis, and MP2 in a quadruple-zeta one, in the DFT code, 4 runs (1 to 3 atoms): 2 to 10 s each on 4 vCPUs (AMD EPYC).", "search for a saddle point, with the learned potential OrbMol-v2, 2 runs (17 atoms): 338 to 409 s each on 4 vCPUs (AMD EPYC, Intel Xeon).", "CCSD(T) in a triple-zeta basis, and MP2 in a quadruple-zeta one, in the DFT code, 2 runs (7 to 10 atoms): 12 to 28 s each on 8 vCPUs (AMD EPYC).", "PBE0-D3(BJ) saddle search and vibrations, in the DFT code (17 atoms): 109 s on 8 vCPUs (AMD EPYC)."]}